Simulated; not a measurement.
{"formula": "MoCrP", "space_group": "P-62m", "property": "orbital make-up of the electronic states", "method": {"name": "r²SCAN, with Löwdin's projections of the states", "program": "our DFT code", "known_error": "In our tests on 61 crystals, our DFT code and VASP agreed within 0.05 eV on a centre and 1 point on a share nine times in ten, but another choice of orbitals often changes a share by 10 to 60% of itself, and typically moves a centre by 0.1 eV, or by 0.3 for an early metal's d and 0.7 for a metal's p."}, "notes": ["Our DFT code projects the states on free atoms' orbitals, made orthogonal by Löwdin's method, and our own script averages over energy, so counts and shares are approximate.", "A shell's centre is the mean energy of the middle 80% of its filled states, over all its element's atoms, and its marks are the means around their 10% and 90% points. Its count includes its share of the bonds, so a formally empty shell has one too.", "Energies are from the Fermi level, and states are counted down to −17 eV. A shell may have gaps between its marks, so its centre is a mean and needn't be a level. Weight in a distant band can pull a mark far out, and the centre too.", "Densities of states are of both spins, and are converged to about 5%, except beside narrow peaks and in dips. Those at the Fermi level are averaged over about 0.1 eV, so beside a steep edge they take in its tail.", "The rest of the states lies in shells that aren't named, such as most elements' outer s, or in no orbital, as between the atoms. Most metals' empty p shells aren't projected on, so their neighbours' counts and shares take in part of that weight.", "The remaining notes are on the crystal's structure and ground state.", "r²SCAN puts the magnetic metals Cr, Fe and Co too low in energy beside many of their compounds, so one that has been made can seem unstable, most of all where that element is among its competing phases.", "A non-collinear magnetic order, of which none was calculated, may be lower.", "r²SCAN can give a metal moments that are too large, or that the real one lacks, and can choose the wrong order."], "caution": "The crystal's structure or ground state is in some doubt; see the notes after the results.", "values": {"filled_shells": {"Mo 4d": {"electrons_per_atom": 5.4, "centre_eV": -3.17, "lower_mark_eV": -7.0, "upper_mark_eV": -0.6}, "Cr 3d": {"electrons_per_atom": 5.2, "centre_eV": -2.43, "lower_mark_eV": -6.0, "upper_mark_eV": -0.6}, "P 3p": {"electrons_per_atom": 3.5, "centre_eV": -5.61, "lower_mark_eV": -7.3, "upper_mark_eV": -3.1}}, "states_at_the_fermi_level_per_eV_per_atom": 0.66, "mean_states_per_eV_per_atom_in_ranges_from_the_fermi_level": {"−1.5 to 0 eV": 0.81, "−0.3 to 0 eV": 0.63, "0 to 0.3 eV": 0.82, "0 to 1.5 eV": 0.88}, "shares_at_the_fermi_level_percent": {"Mo 4d": 48, "Cr 3d": 40, "P 3p": 6, "the rest": 6}, "states_at_the_fermi_level_per_eV_per_atom_of_its_element": {"Mo 4d": 0.96, "Cr 3d": 0.79, "P 3p": 0.11}}, "structure": {"cell": {"a": 6.153, "c": 3.564}, "sites": [["Mo", "3f", 0.4088, 0, 0], ["Cr", "3g", 0.7534, 0, 0.5], ["P", "1a", 0, 0, 0], ["P", "2d", "1/3", "2/3", 0.5]], "relaxed_in": "r²SCAN", "starting_structure": "a calculated one from the Alexandria database"}, "ground_state": {"method": "r²SCAN", "program": "our DFT code", "energy_above_hull_meV_per_atom": 85, "magnetic_order": "antiferromagnetic", "kind_of_order_is_decided_in_this_method": false}, "notes_on_the_results": {"notes": ["Within 1.5 eV of the Fermi level the density of states, per eV and atom and averaged over about 0.1 eV, is highest (1.22) at +1.40 eV. Within 1.5 eV of the Fermi level it is lowest (0.56) at −0.15 eV.", "The remaining notes are on the crystal's structure and ground state.", "The magnetic order is undecided, since the lowest states are too close to rank with confidence.", "In its magnetic order, a distortion shifts atoms by up to 0.06 Å, which is averaged out in the structure that is given."]}, "run_times": {"this_property": ["Our DFT code, r²SCAN single point with density of states (18 atoms, 240 k-points, 1,386-point k-mesh for the density of states, spin-polarised): 4.3 min on 16 vCPUs (AMD EPYC)."]}}